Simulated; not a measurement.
{"formula": "Cs2GeBr2Cl4", "space_group": "I4/mmm", "property": "band gap", "method": {"name": "HSE06, without phonons or spin–orbit coupling, but for the values that name the coupling", "program": "dft", "known_error": "In our tests on 31 oxides and halides of Zn, Cd, Ga, In, Ge, Sn or Sb, HSE06's gap was nearly always narrower than the measured one, by 0.55 eV on average."}, "notes": ["The change that spin–orbit coupling makes to the gap is from HSE06 made self-consistent with it."], "structure": {"cell": {"a": 7.407, "c": 9.997}, "sites": [["Cs", "4d", 0, 0.5, 0.25], ["Ge", "2a", 0, 0, 0], ["Br", "4e", 0, 0, 0.2482], ["Cl", "8h", 0.2218, 0.2218, 0]], "relaxed_in": "r²SCAN+rVV10", "starting_structure": "a calculated one from the Alexandria database"}, "values": {"band_gap_eV": 2.63, "gap_type": "direct", "valence_top_at": "Γ", "conduction_bottom_at": "Γ", "least_direct_gap_eV": 2.63, "band_gap_with_spin_orbit_eV": 2.52, "least_direct_gap_with_spin_orbit_eV": 2.52}, "ground_state": {"method": "r²SCAN+rVV10", "program": "dft", "energy_above_hull_meV_per_atom": 4, "band_gap_eV": 1.79, "magnetic_order": "none"}, "run_times": {"this_property": ["HSE06 single point with band energies (9 atoms, 45 k-points, bands at 4 k-points): 16 s on 16 vCPUs (Intel Xeon).", "r²SCAN+SOC single point with band energies (9 atoms, 3×3×3 k-mesh, with a search for the band edges over many further k-points): 6 s on 16 vCPUs (Intel Xeon).", "HSE06+SOC single point (9 atoms, 45 k-points): 1.7 min on 16 vCPUs (Intel Xeon).", "r²SCAN single point, 2 runs (9 atoms): 7 s (45 k-points) and 14 s (5×5×5 k-mesh) on 4 vCPUs (Intel Xeon).", "r²SCAN single point with band energies, 2 runs (9 atoms, 45 k-points): 14 s (bands at 10 k-points) and 18 s (bands at 37 k-points) on 4 vCPUs (Intel Xeon).", "Together these used 37 vCPU-minutes."]}}